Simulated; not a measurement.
{"formula": "Cs3BP2", "space_group": "C2/c", "property": "dielectric response", "method": {"name": "r²SCAN perturbation theory for the field, and r²SCAN+rVV10 finite displacements for the vibrations, at 0 K", "program": "dft", "known_error": "In our tests against measurements, in r²SCAN, electronic permittivities of main-group and closed-shell compounds were typically 4% too high (65 crystals), and static ones under 20 were 4% off (85, mostly measured at room temperature)."}, "notes": ["The indices and the reflectance, at normal incidence, hold well below the gap and above the vibrations, and the polarisability is by Clausius and Mossotti's relation. A single permittivity is a mean over directions, and the single index and the reflectance follow from the mean electronic permittivity. The principal indices are listed lowest first, and the birefringence is their spread.", "Tensors have x along a and y in the plane of a and b, and a Born tensor is that of the atom at its site's listed position, with a row for each direction of the field. An element's sites are numbered in the structure's order.", "The listed frequencies are harmonic, at Γ and transverse, with each degenerate set given once. Stability away from Γ wasn't calculated.", "The remaining notes are on the crystal's structure and ground state.", "The gap in r²SCAN+rVV10 is typically 20 to 30% too narrow, by our tests."], "structure": {"cell": {"a": 9.76, "b": 9.581, "c": 9.824, "beta": 109.77}, "sites": [["Cs", "4e", 0, 0.1593, 0.25], ["Cs", "8f", 0.2032, 0.4495, 0.9823], ["B", "4e", 0, 0.788, 0.25], ["P", "8f", 0.1188, 0.2142, 0.6481]], "relaxed_in": "r²SCAN+rVV10", "starting_structure": "a measured one from the Crystallography Open Database"}, "values": {"static_permittivity": 8.52, "electronic_permittivity": 4.29, "ionic_permittivity": 4.22, "refractive_index": 2.07, "principal_refractive_indices": [1.945, 1.953, 2.3], "birefringence": 0.355, "reflectance_below_the_gap": 0.122, "electronic_polarisability_Å3_per_formula_unit": 27.0, "static_permittivity_tensor": [[10.0, 0, -1.14], [0, 7.66, 0], [-1.14, 0, 7.86]], "electronic_permittivity_tensor": [[4.86, 0, -0.67], [0, 3.78, 0], [-0.67, 0, 4.24]], "born_charges_e": [{"site": "Cs1", "mean": 1.28, "tensor": [[1.33, 0, -0.08], [0, 1.17, 0], [-0.05, 0, 1.34]]}, {"site": "Cs2", "mean": 1.14, "tensor": [[1.06, 0.13, 0.12], [0.11, 1.24, 0.09], [0.11, 0.08, 1.13]]}, {"site": "B", "mean": 0.65, "tensor": [[2.38, 0, -2.02], [0, -0.89, 0], [-2.06, 0, 0.45]]}, {"site": "P", "mean": -2.11, "tensor": [[-2.92, -0.06, 0.93], [-0.02, -1.38, -0.03], [0.94, 0.01, -2.03]]}], "infrared_active_frequencies_cm-1": [38, 41, 50, 57, 76, 76, 85, 107, 117, 124, 124, 371, 383, 499, 1134], "permittivity_that_each_adds": [0.06, 0.09, 0.06, 0.1, 0.25, 0.09, 0.95, 0.35, 0.92, 0.55, 0.68, 0.02, 0.01, 0.0, 0.11], "other_optical_frequencies_cm-1": [38, 40, 45, 47, 52, 57, 59, 71, 75, 94, 105, 119, 122, 133, 370, 381, 499, 1138], "highest_polar_longitudinal_frequency_cm-1": 1169}, "ground_state": {"method": "r²SCAN+rVV10", "program": "dft", "energy_above_hull_meV_per_atom": 0, "magnetic_order": "none"}, "notes_on_the_results": {"notes": ["Of the 4.22 that the ions add to the mean permittivity, 0.95 comes from the vibration at 85 cm⁻¹ (kinetic energy 58% P and 36% Cs), 0.92 from that at 117 cm⁻¹ (79% P and 14% Cs) and 0.68 from that at 124 cm⁻¹ (77% P and 19% Cs). The lowest vibration that adds 0.1 or more is at 57 cm⁻¹ (97% Cs), and adds 0.10. The polar vibrations' mean frequency, weighted by what each adds and taken over inverse squares, is 94 cm⁻¹. That leaves out those under 41 cm⁻¹, which together add only 0.06.", "The lowest optical vibration's kinetic energy is 96% Cs, and the highest one's 85% B and 15% P.", "The structure's symmetry forbids piezoelectricity."]}, "run_times": {"this_property": ["r²SCAN+rVV10 finite-difference Γ-point phonons with their ground state (12 atoms, 36 k-points): 67 s on 16 vCPUs (AMD EPYC).", "r²SCAN DFPT permittivity and Born charges with their ground state (12 atoms, 36 k-points, further k-points of its own for the field's response): 24 s on 16 vCPUs (AMD EPYC).", "Together these used 24 vCPU-minutes."]}}